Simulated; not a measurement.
{"formula": "ZnNiP2O7", "space_group": "P2_1/c", "property": "band gap", "method": {"name": "HSE06, without phonons or spin–orbit coupling", "program": "dft", "known_error": "In our tests on 44 magnetic insulators of 3d metals, HSE06 missed the measured gap, mostly an edge of absorption, by 0.7 eV on average, and was usually too wide."}, "notes": ["Whether the gap is direct is judged in the zone of the magnetic cell, which is twice as large as the crystal's primitive cell and folds its bands.", "Excitations within a partly filled d shell can absorb light far below this gap.", "The remaining notes are on the crystal's structure and ground state.", "r²SCAN+U can choose the wrong magnetic order, or give one to a crystal that really has none."], "structure": {"cell": {"a": 6.955, "b": 8.29, "c": 9.008, "beta": 113.64}, "sites": [["Zn", "4e", 0.1956, 0.0559, 0.3187], ["Ni", "4e", 0.2709, 0.075, 0.8911], ["P", "4e", 0.0291, 0.726, 0.9676], ["P", "4e", 0.4403, 0.7297, 0.2589], ["O", "4e", 0.0225, 0.0905, 0.6573], ["O", "4e", 0.0552, 0.6106, 0.4], ["O", "4e", 0.1276, 0.2347, 0.4525], ["O", "4e", 0.2466, 0.6689, 0.1009], ["O", "4e", 0.3812, 0.2392, 0.2989], ["O", "4e", 0.3894, 0.613, 0.8164], ["O", "4e", 0.4786, 0.5921, 0.3802]], "relaxed_in": "r²SCAN+U (U = 2.4 eV on Ni)", "starting_structure": "a calculated one from the Materials Project"}, "values": {"band_gap_eV": 5.67, "gap_type": "direct", "least_direct_gap_eV": 5.67, "sizes_of_the_largest_moments_within_atomic_spheres_μB": {"Ni": 1.75}}, "ground_state": {"method": "r²SCAN+U", "program": "dft", "energy_above_hull_meV_per_atom": 0, "band_gap_eV": 4.32, "magnetic_order": "antiferromagnetic"}, "run_times": {"this_property": ["HSE06 single point with band energies (88 atoms, 6 k-points, bands at 2 k-points, spin-polarised): 99 s on 32 vCPUs (AMD EPYC)."]}}